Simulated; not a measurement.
{"formula": "TiSnSb", "space_group": "Fddd", "property": "plasma frequency and Fermi velocity", "method": {"name": "r²SCAN", "program": "The DFT code and BoltzTraP2 26.3.1", "known_error": "In our tests on 28 metals, its plasma frequencies missed the measured ones by 13% in the median and were mostly too high, most of all in the magnets Fe and FeSn, at 1.7 and 2.6 times the measured."}, "notes": ["BoltzTraP2 interpolated the bands from 408 irreducible k-points. The sums over the Fermi surface are at 300 K, without spin–orbit coupling. The plasma frequency is Drude's, unscreened. All electrons are taken to have one mean free path λ, which isn't calculated. Correlations that make electrons heavier are left out.", "The remaining notes are on the crystal's structure and ground state.", "r²SCAN puts grey tin, the reference for Sn, about 0.1 eV per atom too far below white tin, the metal (against the real difference in Mehl et al., arXiv:2010.07168). So a metal's formation energy can be about 0.1 eV too high for each Sn atom, as our fit to measured intermetallics also finds, with a wide scatter. That changes its energy above the hull only where elemental Sn is a competing phase."], "values": {"plasma_frequency_eV": 3.26, "rms_fermi_velocity_1e5_m_per_s": 4.21, "resistivity_times_mean_free_path_1e-16_ohm_m2": 21.6, "lowest_plasma_frequency_eV": 2.77, "highest_plasma_frequency_eV": 3.48, "resistivity_times_mean_free_path_along_best_axis_1e-16_ohm_m2": 18.5, "resistivity_times_mean_free_path_along_worst_axis_1e-16_ohm_m2": 27.8}, "structure": {"origin_choice": 2, "cell": {"a": 5.473, "b": 9.809, "c": 19.508}, "sites": [["Ti", "16g", 0.125, 0.125, 0.2514], ["Sn", "16f", 0.125, 0.2917, 0.125], ["Sb", "16g", 0.125, 0.125, 0.548]], "relaxed_in": "r²SCAN", "starting_structure": "a measured one from the Crystallography Open Database"}, "ground_state": {"method": "r²SCAN", "program": "dft", "energy_above_hull_meV_per_atom": 49, "magnetic_order": "none"}, "notes_on_the_results": {"notes": ["The plasma frequency is 3.48 eV along b, 3.48 along a and 2.77 along c, with a root mean square of 3.26.", "The resistivity times λ is 18.5 × 10⁻¹⁶ Ω m² along b, 20.3 along a and 27.8 along c, with a harmonic mean of 21.6."]}, "run_times": {"this_property": ["r²SCAN single point with band energies, 5 runs (12 atoms, 160 k-points): from 9 s (bands at 65 k-points) to 25 s (bands at 320 k-points) on 16 vCPUs (AMD EPYC), summing to 96 s.", "BoltzTraP2, band interpolation and Boltzmann transport, 3 runs (12 atoms, 7 bands): from 4 s (65 irreducible k-points) to 5 s (408 irreducible k-points) on 4 vCPUs (AMD EPYC), summing to 13 s.", "Together these used 26 vCPU-minutes."]}}